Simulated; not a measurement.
{"property": "XPS core-level shifts at a defect", "host": "monoclinic HfO₂", "formula": "HfO2", "space_group": "P2_1/c", "defect": "Te on a site of O", "symbol": "Te_O(0)", "charge": 0, "series": ["Core-level shifts of the host's atoms around a guest on a site of O in monoclinic HfO₂"], "method": "Every value is calculated by DFT, and not measured, in the plane-wave PAW program VASP 6.6.1. The cell has 144 sites, on a lattice from r²SCAN in our DFT code, with one mean-value k-point, a cutoff of 410 eV and the PAW files Hf_sv_GW, O and Te_GW. The start is the lowest state of this charge in an earlier search of many sites, shapes and spins, in r²SCAN and HSE06. Its relaxation is in the meta-GGA r²SCAN, as a closed shell. That state's bonds, charges and core levels are used to choose at most three atoms, within 5.5 Å of the defect. On that structure, r²SCAN, the screened hybrid HSE06 and the GGA PBEsol give each one's binding energy as the difference of two total energies (ΔSCF), without and with a whole core hole. Its electron leaves the cell, the valence electrons relax, and the atoms and the other core electrons are held. The hole has no spin, and there is no spin–orbit coupling. Such an energy holds a constant of the PAW file, so only its shift is given, from a reference in the same supercell. Our own code aligns each cell with the perfect one by its far atoms' core levels, and takes out the potential of a charged defect's images, as Kumagai and Oba's point charges (Phys. Rev. B 89, 195205) in the crystal's calculated static permittivity. Bader charges are from critic2, with the smooth valence density summed in the whole density's basins, so they can differ from all-electron ones. The warm-ups start from neutral atoms' density, which in a charged cell draws a harmless warning from VASP's mixer (BRMIX).", "definitions": "A positive shift is to a higher binding energy. It's that between two peaks of one sample, with one Fermi level, in the limit of few defects. A defect that moves the Fermi level also moves all the peaks together, which isn't counted. A charged defect's own potential is counted, with no screening by free carriers or by a nearby defect of the other sign. The initial-state part is from the Kohn–Sham core level in the ground state, and the screening part is the rest, which is negative where the electrons screen the hole better than at the reference. The final state is the one that an SCF with a closed shell reached, and there are no satellites, widths or intensities. Few atoms lie beside a dilute defect, so a shift doesn't show that its peak could be seen. A small v is a vacancy.", "lab_check": "This method missed its lab check, whose mark was a mean miss of 25%. On 36 shifts of a host's atom with one or two known bonds changed, r²SCAN's mean miss was 0.63 eV, or 56% of the measured shifts' mean size (59% in HSE06 and 52% in PBEsol). Of the 34 that were measured at 0.3 eV or more, it gave 33 the right sign and 1 almost no shift, but it gave the smaller shift of Si–H in silicon the wrong sign. All are lines of O, C, Si, Ge or As, so no metal's line was checked, and none was measured at a lone defect in a bulk crystal. They are of the same bond at a surface, at an interface or in a film, where its strain, screening and charge differ. Our shift was too large in 13 of the 14 where our defect was charged (mostly O–H), and too small in 15 of the 22 where it was neutral. On 6 shifts between two forms of a guest, mostly in heavily doped or implanted samples, r²SCAN's mean miss was 2.55 eV (89%), with every sign right. Most of that miss is from two shifts in SiO₂ between forms of opposite charge, which it made about 2.5 times too large.", "known_error": "In our tests in r²SCAN, a cell about twice as large moved 35 shifts at 16 charged defects by a mean 0.02 eV (1.5% of their mean size) and at most 0.08, and 12 shifts at 6 neutral ones by a mean 0.04 eV (6%) and at most 0.15, at a deep defect in silicon. A cutoff of 600 eV with harder PAW files for the light elements moved 20 shifts by a mean 0.01 eV (0.7%). Like atoms' core levels in the perfect cells differ by up to 0.04 eV, and mostly by under 0.01, so a shift of under 0.1 eV means little. Searching 47 defects again, with three times the random moves, found a state that was over 0.1 eV lower at 5 of their 154 stable charges (3%), all in oxides.", "notes": ["A list of an atom's neighbours stops at twelve or fourteen, and may skip mere contacts, so more atoms can lie within its range of lengths.", "Te's own line isn't given, as this defect is the reference for Te's other forms in this crystal.", "In our tests on a few gas molecules, this PAW file for Hf, with its frozen core, made Hf 4f shifts from the HfO₂ molecule's line about 0.3 eV (19%) larger than all-electron ΔSCF's in PySCF."], "lines": [{"line": "Hf 4f", "atom": "Hf3", "which": "the Hf whose bonds the defect changes most, or one of several such, which is on or near a site of its own, 2.6 Å from the nearest part of the defect", "neighbours_in_r²SCAN": "6 O at 2.02 to 2.38 Å and 1 Te at 2.58 Å", "Bader_charge_in_r²SCAN_e": 2.44, "against": "the line of Hf in the perfect crystal", "shift_eV": {"r²SCAN": -0.51, "HSE06": -0.5, "PBEsol": -0.46}, "agreement_between_methods": "The three methods agree on the sign. They span 0.05 eV, or 10% of their mean size.", "parts_in_r²SCAN_eV": {"initial_state": -0.18, "screening": -0.33}, "alignment_and_images_included_in_r²SCAN_eV": 0.17, "reference_sites_in_r²SCAN": [{"neighbours": "7 O at 2.04 to 2.25 Å", "Bader_charge_e": 2.65}]}, {"line": "O 1s", "atom": "O20", "which": "of the O at and around the defect, the one with the largest initial-state shift, which is on or near a site of its own, 4.4 Å from the nearest part of the defect", "neighbours_in_r²SCAN": "4 Hf at 2.03 to 2.27 Å", "Bader_charge_in_r²SCAN_e": -1.32, "against": "the line of O on the same kind of site in the perfect crystal", "shift_eV": {"r²SCAN": 0.4, "HSE06": 0.41, "PBEsol": 0.39}, "shift_from_the_mean_line_of_all_its_sites_eV": {"r²SCAN": 0.64, "HSE06": 0.67, "PBEsol": 0.63}, "agreement_between_methods": "The three methods agree on the sign. They span 0.02 eV, or 5% of their mean size.", "parts_in_r²SCAN_eV": {"initial_state": 0.37, "screening": 0.03}, "alignment_and_images_included_in_r²SCAN_eV": 0.17, "reference_sites_in_r²SCAN": [{"is_this_atom's": true, "share": 0.5, "neighbours": "4 Hf at 2.14 to 2.25 Å", "Bader_charge_e": -1.35, "shift_from_the_mean_eV": 0.24}, {"share": 0.5, "neighbours": "3 Hf at 2.04 to 2.14 Å", "Bader_charge_e": -1.29, "shift_from_the_mean_eV": -0.24}]}, {"line": "O 1s", "atom": "O6", "which": "of the O at and around the defect, the one with the largest negative initial-state shift, which is on or near a site of its own, 2.8 Å from the nearest part of the defect", "neighbours_in_r²SCAN": "3 Hf at 2.03 to 2.38 Å", "Bader_charge_in_r²SCAN_e": -1.31, "against": "the line of O on the same kind of site in the perfect crystal", "shift_eV": {"r²SCAN": -0.57, "HSE06": -0.58, "PBEsol": -0.53}, "shift_from_the_mean_line_of_all_its_sites_eV": {"r²SCAN": -0.82, "HSE06": -0.84, "PBEsol": -0.77}, "agreement_between_methods": "The three methods agree on the sign. They span 0.05 eV, or 9% of their mean size.", "parts_in_r²SCAN_eV": {"initial_state": -0.31, "screening": -0.26}, "alignment_and_images_included_in_r²SCAN_eV": 0.17, "reference_sites_in_r²SCAN": [{"share": 0.5, "neighbours": "4 Hf at 2.14 to 2.25 Å", "Bader_charge_e": -1.35, "shift_from_the_mean_eV": 0.24}, {"is_this_atom's": true, "share": 0.5, "neighbours": "3 Hf at 2.04 to 2.14 Å", "Bader_charge_e": -1.29, "shift_from_the_mean_eV": -0.24}]}], "structure_in_r²SCAN": {"shape": "One Te lies 0.92 Å from a 3-fold site of O, with 4 Hf at 2.57 to 2.90 Å and 8 O at 2.70 to 3.01 Å. The site of O that holds Te is of kind 2 of 2, which has 3 Hf at 2.04 to 2.14 Å in the perfect crystal.", "largest_force_eV_per_Å": 0.02, "triplet_above_the_closed_shell_at_this_structure_and_k_point_eV": 3.0, "nearest_and_most_shifted_atoms": {"columns": "atom, x, y and z (Å from the defect's middle), Bader charge (e), and initial-state shift (eV; Hf 4f and O 1s) from its own site in the perfect crystal, or for one of the defect's own atoms from its reference", "rows": ["Te1 0.000 0.000 0.000 -0.77 –", "Hf2 2.396 0.767 -0.510 +2.45 -0.12", "Hf3 -1.183 -2.294 0.057 +2.44 -0.18", "O4 1.082 2.470 0.087 -1.31 -0.26", "Hf5 -0.499 0.268 -2.732 +2.54 +0.15", "O6 -0.454 -1.668 2.234 -1.31 -0.31", "O7 -2.075 -0.983 -1.718 -1.36 -0.07", "Hf8 -1.368 0.160 2.555 +2.60 +0.01", "O9 -1.639 1.851 -1.543 -1.36 -0.10", "O10 -2.083 1.688 1.158 -1.36 -0.20", "O11 -2.647 -0.938 0.961 -1.35 -0.17", "O12 2.735 -0.795 0.920 -1.35 -0.03", "O13 1.324 1.253 -2.396 -1.31 +0.03", "O14 0.364 1.282 2.806 -1.30 +0.03", "O15 0.686 -3.083 0.271 -1.30 +0.20", "Hf16 -3.121 0.600 -0.496 +2.65 +0.09", "Hf17 -0.870 3.244 -0.084 +2.65 +0.26", "O18 3.240 1.728 1.148 -1.34 +0.23", "O19 -1.663 -3.539 -1.463 -1.34 +0.26", "O20 -2.148 -3.655 1.215 -1.32 +0.37", "O21 3.729 1.895 -1.561 -1.33 +0.23"]}, "primitive_cell_Å": ["5.1136 0.0000 -0.0068", "0.0000 5.1816 0.0000", "-0.8647 0.0000 5.2237"], "supercell_matrix": [[-1, 2, -1], [1, 2, 1], [2, -1, -1]], "nearest_image_Å": 12.4}, "run_times": ["r²SCAN relaxation in VASP, with core levels and a triplet's single point (144 atoms): 1,044 s on 16 vCPUs (AMD EPYC).", "r²SCAN relaxation of the perfect cell in VASP, with core levels and Bader charges (144 atoms): 341 s on 16 vCPUs (AMD EPYC).", "r²SCAN single point in VASP, and its Bader charges in critic2, 2 runs (144 atoms): 274 to 441 s each on 16 vCPUs (AMD EPYC).", "r²SCAN single points without a core hole and with each, in VASP, from a semilocal warm-up, 3 runs (144 atoms): 580 to 891 s each on 16 vCPUs (AMD EPYC).", "HSE06 single point without a core hole, in VASP, from a semilocal warm-up, 2 runs (144 atoms): 1,096 to 2,237 s each on 16 vCPUs (AMD EPYC, Intel Xeon).", "HSE06 single point with a core hole, in VASP, from a semilocal warm-up, 6 runs (144 atoms): 1,254 to 2,185 s each on 16 vCPUs (AMD EPYC, Intel Xeon).", "PBEsol single points without a core hole and with each, in VASP, from a semilocal warm-up, 3 runs (144 atoms): 370 to 549 s each on 16 vCPUs (AMD EPYC).", "PBEsol single point without a core hole, in VASP, from a semilocal warm-up (144 atoms): 222 s on 16 vCPUs (AMD EPYC)."]}